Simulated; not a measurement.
{"formula": "Ba2ZnWO6", "space_group": "Fm-3m", "property": "the electronic and static permittivities, Born charges and optical vibrations at Γ", "method": {"name": "the dielectric response, starting from the crystal as relaxed in PBE+U (U = 6.2 eV on W)", "program": "our DFT code", "run_in": "PBE+U", "as_run": ["Our DFT code calculated the response to a field and the vibrations at Γ by perturbation theory in PBE+U, for the relaxed crystal."], "by_quantity": ["birefringence: PBE+U, of the electrons alone, at long wavelengths; in size", "refractive index: PBE+U, of the electrons alone, at long wavelengths"], "in_general": "Perturbation theory gives the electronic permittivity and, except in most magnets, the Born charges. Where it can't take the ground state's functional, another stands in. Harmonic vibrations give the ions' part. Against measurements, r²SCAN's electronic permittivity was typically 5% off (HSE06's 2%), at worst 31% high or 66% low, and the top frequency 3%. Across 120 crystals, r²SCAN's static permittivity was typically 4% off below 20, and 21% above. Our DFT code gives the electrons' response and force constants. A repeat uses VASP. Our own scripts take slopes where runs give only forces or Berry phases, impose symmetry and sum rules, find the modes, and apply Gonze and Lee's formulas."}, "notes": ["Our DFT code calculated the response to a field and the vibrations at Γ by perturbation theory in PBE+U, for the relaxed crystal."], "structure": {"cell": {"a": 8.203}, "sites": [["Ba", "8c", 0.25, 0.25, 0.25], ["Zn", "4a", 0, 0, 0], ["W", "4b", 0.5, 0.5, 0.5], ["O", "24e", 0.2633, 0, 0]], "relaxed_in": "PBE+U (U = 6.2 eV on W)", "starting_structure": "a calculated one from the Materials Project"}, "values": {"electronic_permittivity": 4.82, "static_permittivity": 42.2, "refractive_index": 2.195, "birefringence": 0, "lowest_optical_vibration_at_Γ_in_cm⁻¹": 94, "highest_vibration_at_Γ_without_the_longitudinal_shift_in_cm⁻¹": 782, "highest_vibration_at_Γ_with_the_longitudinal_shift_in_cm⁻¹": 782}, "notes_on_the_results": {"notes": ["Electronic permittivity ε∞, with the ions held: 4.82. Well below the gap and above the vibrations, the mean gives a refractive index of 2.195.", "Born charges in e, as means over directions: Ba +2.83, Zn +3.22, W +7.04, O −2.65 (principal values −4.17, −1.90 and −1.90).", "Static permittivity, with the ions free and the cell held: 42.2. Of the 37.4 that the ions add to the mean, 16.3 comes from the vibration at 114 cm⁻¹ (kinetic energy 51% Ba, 25% O and 24% W), 14.5 from that at 133 cm⁻¹ (83% Zn and 13% O) and 5.26 from that at 286 cm⁻¹ (51% O and 43% W). The polar vibrations' mean frequency, weighted by what each adds and taken over inverse squares, is 132 cm⁻¹.", "Optical vibrations at Γ, without the longitudinal shift, in cm⁻¹: 94 (×3), 108 (×3), 114* (×3), 133* (×3), 235 (×3), 286* (×3), 405 (×3), 509 (×2), 548* (×3), 782. Those marked * are infrared-active. The lowest one's kinetic energy is 100% O, and the highest one's 100% O. With the field that a long polar wave brings, the polar vibrations reach 673 cm⁻¹ at most, so the highest frequency is still the 782 of one that isn't polar."]}, "run_times": {"this_calculation": ["Our DFT code, PBE+U DFPT Γ-point phonons, permittivity and Born charges with their ground state (10 atoms, 4×4×4 k-mesh, 4×4×4 k-mesh for the field's response in a reduced basis): 72 s on 4 vCPUs (AMD EPYC)."]}}